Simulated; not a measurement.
{"formula": "Ba2YCu3O7", "space_group": "Pmmm", "property": "sound speeds, the Debye temperature, and rough estimates of the thermal conductivity", "method": {"name": "Christoffel's equation for sound, starting from the crystal as relaxed in LDA", "program": "dft", "run_in": "LDA", "by_quantity": ["Debye temperature, longitudinal speed of sound, transverse speed of sound: LDA, from the elastic constants"], "in_general": "The elastic constants, from strained cells in the ground state's own method, give the speeds and the Debye temperature. Cahill's model gives the conductivity of a glass, and Slack's formula a rough one for the crystal, with no scattering calculated and the anharmonicity guessed from Poisson's ratio. In our test on 51 measured crystals, with r²SCAN's elastic constants, Slack's was typically off by a factor of 2.6, either way. The ground state's own program gives the stresses. Our own scripts fit the elastic constants to them, and apply the published formulas."}, "values": {"longitudinal_sound_speed_of_a_polycrystal_in_km/s": 5.94, "shear_sound_speed_of_a_polycrystal_in_km/s": 3.19, "Debye_mean_of_the_sound_speeds_in_km/s": 3.53, "highest_sound_speed_in_any_direction_in_km/s": 6.73, "lowest_sound_speed_in_any_direction_in_km/s": 2.79, "acoustic_impedance_of_a_polycrystal_in_MRayl": 40.5, "Debye_temperature_from_the_elastic_constants_in_K": 453, "least_lattice_thermal_conductivity_at_300_K_by_Cahill's_model_in_W/(m_K)": 1.09, "lattice_thermal_conductivity_at_300_K_by_Slack's_formula_in_W/(m_K)": null}, "structure": {"cell": {"a": 3.75, "b": 3.815, "c": 11.336}, "sites": [["Ba", "2q", 0, 0, 0.3188], ["Y", "1a", 0, 0, 0], ["Cu", "1h", 0.5, 0.5, 0.5], ["Cu", "2t", 0.5, 0.5, 0.1495], ["O", "1d", 0.5, 0, 0.5], ["O", "2r", 0, 0.5, 0.1231], ["O", "2s", 0.5, 0, 0.124], ["O", "2t", 0.5, 0.5, 0.3379]], "relaxed_in": "LDA", "starting_structure": "a measured one from the Crystallography Open Database"}, "notes_on_the_results": {"notes": ["Sound, from the elastic constants by the DFT code's LDA: in a polycrystal 5.94 km/s lengthwise and 3.19 in shear, from a bulk modulus of 148 GPa, a shear modulus of 69.2 GPa and a density of 6.82 g/cm³. Its acoustic impedance is 40.5 MRayl.", "The three waves' speeds in km/s are 6.15, 3.79 and 2.79 along a; 6.49, 3.79 and 3.00 along b; 5.41, 3.00 and 2.79 along c. Over all directions they range from 2.79 to 6.73.", "Debye temperature: 453 K, from a mean speed of 3.53 km/s, which is over the single crystal's directions and weights the slowest waves most.", "Cahill's model gives 1.09 W/(m K) at 300 K for the conductivity that its lattice would have as a glass, which is roughly the least that it could have.", "In LDA it is a metal, whose electrons carry and scatter heat, so Slack's estimate is left out."]}, "run_times": {"this_calculation": ["LDA relaxation in a fixed cell for the elastic constants, 6 runs (13 atoms, 1,944 k-points): from 2.1 min to 9.7 min (both of those: 6 steps) on 16 vCPUs, summing to 34 min."]}}